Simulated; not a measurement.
{"formula": "LaY2P3", "space_group": "P-3m1", "property": "orbital make-up of the electronic states", "method": {"name": "r²SCAN, with Löwdin's projections of the states", "program": "our DFT code", "known_error": "In our tests on 61 crystals, our DFT code and VASP agreed within 0.05 eV on a centre and 1 point on a share nine times in ten, but another choice of orbitals often changes a share by 10 to 60% of itself, and typically moves a centre by 0.1 eV, or by 0.3 for an early metal's d and 0.7 for a metal's p."}, "notes": ["Our DFT code projects the states on free atoms' orbitals, made orthogonal by Löwdin's method, and our own script averages over energy, so counts and shares are approximate.", "A shell's centre is the mean energy of the middle 80% of its filled states, over all its element's atoms, and its marks are the means around their 10% and 90% points. Its count includes its share of the bonds, so a formally empty shell has one too.", "Energies are from the Fermi level, and states are counted down to −12 eV, or −17 for La 5d, Y 4d and P 3p. A shell may have gaps between its marks, so its centre is a mean and needn't be a level. Weight in a distant band can pull a mark far out, and the centre too.", "Densities of states are of both spins, and are converged to about 5%, except beside narrow peaks and in dips. Those at the Fermi level are averaged over about 0.1 eV, so beside a steep edge they take in its tail.", "The rest of the states lies in shells that aren't named, such as most elements' outer s, or in no orbital, as between the atoms. Most metals' empty p shells aren't projected on, so their neighbours' counts and shares take in part of that weight.", "The d shells of La and Y are wide enough to take in part of the neighbours' states, so their weight in the filled states and at the Fermi level can be too high.", "The f shell of La is empty in the free atom, so its count is mixed in from other states, and its weight in the filled states and at the Fermi level depends much on the projection."], "values": {"filled_shells": {"La 5d": {"electrons_per_atom": 2.0, "centre_eV": null, "lower_mark_eV": null, "upper_mark_eV": -1.1}, "La 4f": {"electrons_per_atom": 0.2, "centre_eV": -1.41, "lower_mark_eV": -4.7, "upper_mark_eV": -0.6}, "Y 4d": {"electrons_per_atom": 1.9, "centre_eV": null, "lower_mark_eV": null, "upper_mark_eV": -1.1}, "P 3p": {"electrons_per_atom": 4.0, "centre_eV": -1.92, "lower_mark_eV": -3.2, "upper_mark_eV": -0.9}}, "states_at_the_fermi_level_per_eV_per_atom": 0.061, "mean_states_per_eV_per_atom_in_ranges_from_the_fermi_level": {"−1.5 to 0 eV": 0.58, "−0.3 to 0 eV": 0.064, "0 to 0.3 eV": 0.052, "0 to 1.5 eV": 0.17}, "shares_at_the_fermi_level_percent": {"P 3p": 50, "Y 4d": 26, "La 5d": 16, "La 4f": 5, "the rest": 3}, "states_at_the_fermi_level_per_eV_per_atom_of_its_element": {"La 5d": 0.06, "La 4f": 0.017, "Y 4d": 0.048, "P 3p": 0.062}}, "structure": {"cell": {"a": 4.109, "c": 10.074}, "sites": [["La", "1a", 0, 0, 0], ["Y", "2d", "1/3", "2/3", 0.34], ["P", "1b", 0, 0, 0.5], ["P", "2d", "1/3", "2/3", 0.8207]], "relaxed_in": "r²SCAN", "starting_structure": "a calculated one from the Open Quantum Materials Database"}, "ground_state": {"method": "r²SCAN", "program": "our DFT code", "energy_above_hull_meV_per_atom": 16, "magnetic_order": "none"}, "notes_on_the_results": {"notes": ["Part of La 5d lies far down, among the s bands, which pull its lower mark down to −9.1 eV, and can pull its centre too, which comes out at −2.69 eV, so neither is given as a value.", "Part of Y 4d lies far down, among the s bands, which pull its lower mark down to −8.8 eV, and can pull its centre too, which comes out at −2.63 eV, so neither is given as a value.", "Within 1.5 eV of the Fermi level the density of states, per eV and atom and averaged over about 0.1 eV, is highest (1.62) at the lower end of that range. Within 1.5 eV of the Fermi level it is lowest (0.044) at +0.05 eV."]}, "run_times": {"this_property": ["Our DFT code, r²SCAN single point with density of states (6 atoms, 400 k-points, 2,268-point k-mesh for the density of states): 12 s on 16 vCPUs (Intel Xeon)."]}}